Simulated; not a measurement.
{"formula": "Co3CuN", "space_group": "Pm-3m", "property": "phonon-limited electrical resistivity", "method": {"name": "Harmonic phonons and their coupling to each spin's electrons by linear response in PBEsol, without spin–orbit coupling, and then the Boltzmann equation with the spins held in the ground state's order, whose result our own script scales to the converged plasma energies", "program": "dft", "known_error": "It leaves out magnons and disorder of the spins, and in our tests it gave 0.24 to 0.79 times the measured resistivities of seven magnets that are ordered at 300 K, and Fe's current a polarisation of 21%, against 77% measured in a film (arXiv:2412.20531)."}, "notes": ["The mesh of phonons stands for a supercell 13 Å wide.", "The current is shared between the spins by Ziman's formula, as if only phonons scattered, and no collision flipped a spin.", "Magnons and disorder of the spins are left out. They add to the resistivity and mix the two spins' currents, the more so the nearer the ordering temperature is, which isn't calculated here.", "A magnet's phonons are interpolated plainly, with no correction from the mesh for the Fermi surface, which can put λ a fifth or more off.", "These numbers are for spins that are held in order, which can itself make directions differ. If the real crystal orders only below 300 K, or not at all, then at 300 K its current isn't polarised, and any disordered moments may scatter more than the phonons do.", "It's in PBEsol since we don't run r²SCAN's linear response on magnets.", "The remaining notes are on the crystal's structure and ground state.", "r²SCAN can give a metal moments that are too large, or that the real one lacks, and can choose the wrong order.", "r²SCAN puts the magnetic metals Cr, Fe and Co too low in energy beside many of their compounds, so this crystal's energy above the hull may be too high."], "caution": "Some of these results are doubtful; see the notes after them.", "structure": {"cell": {"a": 3.722}, "sites": [["Co", "3c", 0, 0.5, 0.5], ["Cu", "1a", 0, 0, 0], ["N", "1b", 0.5, 0.5, 0.5]], "relaxed_in": "r²SCAN", "starting_structure": "a calculated one from the Materials Cloud three-dimensional crystals database, as copied in the data set Massive Atomic Diversity"}, "values": {"resistivity_300K_microohm_cm": 47, "current_weighted_mean_free_path_300K_nm": 5.0, "currents_spin_polarisation_towards_the_majority_percent": 52, "carriers_by_spin": {"majority": {"plasma_energy_eV": 3.0, "states_at_fermi_level_per_eV_per_atom": 0.2, "electron_phonon_coupling_lambda": 0.71, "transport_electron_phonon_coupling": 0.65}, "minority": {"plasma_energy_eV": 2.0, "states_at_fermi_level_per_eV_per_atom": 2.04, "electron_phonon_coupling_lambda": 0.7, "transport_electron_phonon_coupling": 0.86}}}, "ground_state": {"method": "r²SCAN", "program": "dft", "energy_above_hull_meV_per_atom": 51, "magnetic_order": "ferromagnetic"}, "notes_on_the_results": {"notes": ["The values aren't for the structure given, but for the one to which it relaxes again in PBEsol, where its volume is 3.3% smaller. The moments within its atoms' spheres are 22% below the ground state's, and its net moment is 3.97 μB per formula unit, against the ground state's 4.92.", "Any mean free path isn't scaled to the converged plasma energies, and its convergence wasn't checked. With an eighth of the points on the mesh for the Fermi surface, the resistivity differs by under 1%. For a spin that carries much of the current, the density of states on the mesh for the Fermi surface is 4% below the converged one, so λ is probably about as much too low. The phonons' own mesh wasn't refined."]}, "run_times": {"this_property": ["PBEsol single point, 2 runs (5 atoms, spin-polarised): 6 s (256 k-points) and 7 s (2,048 k-points) on 4 vCPUs (AMD EPYC).", "PBEsol relaxation (5 atoms, 686 k-points, spin-polarised, 5 steps): 9 s on 4 vCPUs (AMD EPYC).", "PBEsol DFPT electron–phonon coupling with its ground state and Boltzmann resistivity (5 atoms, 864 k-points, 32-point q-mesh, 16,384-point fine k- and q-mesh, spin-polarised): 9.7 min on 60 vCPUs (Intel Xeon).", "Together these used 9.8 vCPU-hours."]}}